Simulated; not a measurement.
{"formula": "Y4BiN3", "space_group": "P6_3/mmc", "property": "band gap", "method": {"name": "HSE06, without phonons or spin–orbit coupling, but for the values that name the coupling", "program": "dft", "known_error": "In our tests HSE06 closed several narrow gaps, of up to 0.3 eV, and an optical one of 0.75 eV. A zero can also be false where the real crystal has a lower symmetry."}, "notes": ["The calculation keeps the crystal's symmetry, so it could miss a gap that needs orbitals or charges to order, or atoms to pair."], "structure": {"cell": {"a": 3.542, "c": 26.281}, "sites": [["Y", "4e", 0, 0, 0.1545], ["Y", "4f", "1/3", "2/3", 0.0513], ["Bi", "2c", "1/3", "2/3", 0.25], ["N", "2a", 0, 0, 0], ["N", "4f", "1/3", "2/3", 0.6094]], "relaxed_in": "r²SCAN", "starting_structure": "a calculated one from the Open Quantum Materials Database"}, "values": {"band_gap_eV": 0.0, "band_gap_with_spin_orbit_eV": 0.0}, "ground_state": {"method": "r²SCAN", "program": "dft", "energy_above_hull_meV_per_atom": 136, "band_gap_eV": 0.0, "band_gap_with_spin_orbit_eV": 0.0, "magnetic_order": "none"}, "notes_on_the_results": {"notes": ["When HSE06 is made self-consistent with spin–orbit coupling, there is still no gap."]}, "run_times": {"this_property": ["HSE06 single point with band energies (16 atoms, 64 k-points, bands at 4 k-points): 29 s on 16 vCPUs (AMD EPYC).", "r²SCAN+SOC single point with band energies (16 atoms, 200 k-points, with a search for the band edges over many further k-points): 33 s on 16 vCPUs (AMD EPYC).", "HSE06+SOC single point with band energies (16 atoms, 64 k-points, bands at 4 k-points): 2.5 min on 32 vCPUs (AMD EPYC).", "Together these used 97 vCPU-minutes."]}}